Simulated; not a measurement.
{"film": "amorphous InGaZnO₄", "defect": "one added H", "method": "Plane-wave PAW DFT in VASP 6.6.1, with the potentials In_d, Ga_d_GW, Zn, O and H, at 450 eV, in a periodic amorphous cell of about 72 metal atoms, made self-consistent at the one k-point (¼, ¼, ¼). Each run begins with a rough one in PBEsol, which in a charged cell gives a BRMIX warning, as it starts from neutral atoms. Every run is a single point at a structure that r²SCAN relaxed in our DFT code, in a cell that a learned potential had quenched. A defect's structure is a minimum from a search about one site. It needn't be the lowest there, nor its charge the stable one. The cell has one defect for about 100 O, and a uniform background cancels any charge. Its O are matched to the perfect film's by the least movement, which also names any vacant site, and a distance from the defect is from the nearest of that site and its H. r²SCAN and LAK are meta-GGAs, and HSE06 is a screened hybrid. A shift is a core electron's binding energy, as XPS sees it, less its element's mean in the perfect cell. An initial-state shift has no hole, and is that of the depth of r²SCAN's 1s level, for the metals too. A shift with the hole comes from the cost in total energy of taking an electron from one atom's O 1s, In 3d, Ga 2p or Zn 2p shell and out of the cell, while the valence electrons relax, without spin, and the atoms and the other core electrons are held. That cost less the 1s level's depth is set against its mean over eight O, or two atoms of that metal, drawn at random from the perfect cell, and the difference is added to the initial-state shift. A defect's cell is aligned with the perfect one on the levels of the half of the atoms that lie furthest from the defect. The atoms described are any hydroxyl's O, the nearest metal to any H on metal and, where electrons are trapped, the nearby metal or pair of metals whose spheres gain most s electrons in r²SCAN. Beside an H, those must also match the metals that hold the electrons in our DFT code. If that leaves no O or no metal, the most changed one is added, which is that within 4 Å whose 1s level the defect moves most, up or down. In, Ga and Zn count as bonded to O within 2.65, 2.35 and 2.5 Å, and to H within 2.45, 2.2 and 2.25, and H to O within 1.3.", "film's_making": "The film is modelled by 8 cubic, periodic and stoichiometric cells of 168 atoms, with no surface and no hydrogen of their own. A learned potential cooled each from a melt, at 10 K/ps from 1,900 to 700 K, at no pressure. r²SCAN relaxed the cells to zero pressure, though a cube keeps a shear stress of about 1 GPa, and aged them: it put a vacancy (neutral, and +2) or a proton at each O, or a hydride beside each metal atom, relaxed, undid that and relaxed again, and kept any form that was over 0.04 eV lower with no O–O or metal–metal bond. A wider search can still find lower ones. A sputtered or ALD film isn't made so, and its structure may differ.", "known_errors": "An initial-state shift can have the wrong sign beside a defect: in our first 450 or so defects, r²SCAN's hole added 0.4 to 1.0 eV at a hydroxyl, and took 0.3 to 1.0 eV from a metal with trapped electrons, 0.2 ± 0.1 from a hydride's metal and 0.1 ± 0.2 from an O beside a vacancy. Beside a charged defect that was alone, with no free carriers, the shifts would be roughly 0.2 eV higher for each positive charge and lower for each negative one, which can be 100% of them, and that isn't added. The few drawn atoms leave the zero of the shifts with a hole unsure by about 0.04 eV, or 8% of a shift of 0.5 eV. In five defects' cells, a cutoff of 600 eV or four k-points moved r²SCAN's shifts by at most 0.01 eV, or 2% of their mean size. Between gases, such shifts were within about 5% of those of PySCF with all electrons, though each metal had only two or three gases. No larger cell was tried, and no second code has repeated a film.", "lab_check": "Against hydroxyls' measured O 1s shifts in eight crystalline hydroxides and oxyhydroxides, r²SCAN's were 14% (0.16 eV) off on average, mostly too small, which passes our bar of 25%. LAK's and HSE06's were 12% off. In amorphous InGaZnO₄, ZnGa₂O₄ and ZnAl₂O₄, seven separations of O 1s from a metal's line, less the same in that metal's own oxide, were 92% (0.23 eV) off in r²SCAN, which misses that bar, though the sources themselves scatter by 0.1 to 0.3 eV. The shifts of metal–metal bonds in GaSe and InSe had the right sign and were 33% too small, but are too few for a test. No shift at a vacancy or a hydride was checked.", "series": "XPS shifts: added H atoms in amorphous InGaZnO₄", "cell": {"name": "cell 7, site 114", "atoms_with_no_defect": "In24 Ga24 Zn24 O96", "side_Å": 12.85, "film's_density_g/cm³": 5.84}, "charge": "+1", "hydrogen_is": "a hydroxyl", "atoms_within_4_Å_of_the_defect_or_described_below,_by_their_numbers_in_this_cell,_xyz_in_Å": "H 168: 0.00 0.00 0.00; O 114: -0.02 0.93 0.26; O 142: -0.14 -1.27 2.05; O 99: -2.32 -0.04 -1.02; Ga 31: -1.85 1.71 -0.41; In 0: 0.34 0.77 2.42; Zn 55: 0.99 2.09 -1.18; O 160: 2.24 -1.49 -0.11; O 113: -0.17 0.99 -2.60; Zn 61: 1.14 -2.37 1.21; O 119: -0.07 -1.63 -2.53; Ga 38: -1.60 -0.43 -2.73; O 141: -2.36 2.07 1.37; O 120: -0.82 3.23 -0.81; O 86: 2.73 1.08 -1.83; In 10: 1.45 -0.20 -3.30; Ga 32: -1.72 -2.21 2.31; Ga 30: 3.49 -0.40 -0.95; Ga 26: -3.49 -1.11 -0.08; O 136: -2.61 -2.49 0.70; O 137: 2.39 0.92 2.67; In 4: 1.69 -2.85 -1.66; O 165: 1.76 3.34 0.47", "about_this_form": ["The film doesn't go back once this defect is undone, so its changes include a lasting rearrangement."], "atoms": [{"line": "O 1s of atom 114", "is": "a hydroxyl's O", "neighbours_(and_how_many_O_each_metal_has)": "Ga at 2.11 Å (5 O), Zn at 2.11 Å (6 O), In at 2.19 Å (5 O); H at 0.969 Å", "from_the_defect_Å": 0.97, "in_the_perfect_film": "Ga at 1.88 Å (4 O), Zn at 2.06 Å (6 O), Ga at 2.15 Å (5 O), In at 2.18 Å (5 O)", "moved_from_there_Å": 0.19, "initial-state_shift_in_r²SCAN_eV": 0.8, "of_which_the_change_from_the_perfect_film_eV": 0.43, "shift_with_the_hole_eV": {"r²SCAN": 1.42, "LAK": 1.54, "HSE06": 1.43}}, {"line": "Ga 2p of atom 38", "is": "the most changed metal within 4 Å", "neighbours": "O at 1.89, 1.90, 1.95, 2.02 and 2.03 Å; nearest metal Zn at 2.86 Å", "from_the_defect_Å": 3.19, "in_the_perfect_film": "O at 1.80, 1.84, 1.88 and 1.89 Å; nearest metal Ga at 2.71 Å", "moved_from_there_Å": 1.81, "initial-state_shift_in_r²SCAN_eV": -0.07, "of_which_the_change_from_the_perfect_film_eV": -0.71, "shift_with_the_hole_eV": {"r²SCAN": -0.11, "LAK": -0.07, "HSE06": -0.12}}], "other_atoms_within_4_Å": {"columns": "the atom (and its neighbours), its distance from the defect in Å, its initial-state shift in r²SCAN, and the change in that from the perfect film, in eV", "rows": ["O 142 (InGaZn) 2.42 -0.21 -0.09", "O 99 (Ga3) 2.53 0.38 -0.35", "Ga 31 (5 O) 2.56 0.20 -0.11", "In 0 (5 O) 2.56 -0.08 -0.09", "Zn 55 (6 O) 2.59 -0.80 -0.23", "O 160 (InGaZn) 2.69 -0.38 -0.17", "O 113 (In2GaZn) 2.78 -0.44 -0.59", "Zn 61 (4 O) 2.90 -0.02 -0.14", "O 119 (In2GaZn) 3.01 -0.30 -0.94", "O 141 (Ga2Zn) 3.42 0.25 -0.21", "O 120 (InGaZn2) 3.43 -0.28 -0.23", "O 86 (InGa2Zn) 3.46 -0.49 -0.23", "In 10 (6 O) 3.61 -0.53 -0.49", "Ga 32 (4 O) 3.63 -0.56 -0.10", "Ga 30 (5 O) 3.64 -0.23 -0.14", "Ga 26 (4 O) 3.67 -0.07 -0.21", "O 136 (InGa2) 3.68 -0.29 -0.18", "O 137 (In2Zn, was In2GaZn) 3.70 -0.17 -0.16", "In 4 (6 O) 3.71 -0.26 0.06", "O 165 (In2Zn2) 3.80 -0.33 -0.23"]}, "initial-state_shifts_in_r²SCAN_of_the_cell's_95_O_other_than_a_hydroxyl's": {"mean_change_from_the_perfect_film_of_the_11_within_4_Å_eV": -0.31, "greatest_eV": {"here": 0.89, "at_the_same_sites_in_the_perfect_film": 0.81}, "number_over_+0.8_eV": {"here": 2, "at_the_same_sites_in_the_perfect_film": 1}}, "rough_addition_to_the_shifts_beside_the_defect_if_it_were_alone,_with_no_background_or_free_carriers,_as_a_point_charge_in_the_film's_calculated_static_permittivity_eV": 0.2, "mean_seconds_for_one_hole_on_16_vCPUs,_with_the_last_two_starting_from_r²SCAN's_orbitals": {"the start in PBEsol": 270, "r²SCAN": 458, "LAK": 530, "HSE06": 2839}, "run_times": ["r²SCAN ground state, with core levels and field gradients, in VASP, 2 runs (168 to 169 atoms): 541 to 778 s each on 16 vCPUs (AMD EPYC).", "single points with a core hole in r²SCAN, then LAK, then HSE06, in VASP, 2 runs (169 atoms): 3,300 to 4,898 s each on 16 vCPUs (AMD EPYC, Intel Xeon).", "LAK ground state, with core levels and field gradients, in VASP (169 atoms): 711 s on 16 vCPUs (Intel Xeon).", "HSE06 ground state, with core levels and field gradients, in VASP (169 atoms): 3,786 s on 16 vCPUs (AMD EPYC)."]}